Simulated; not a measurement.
{"formula": "La3Bi", "space_group": "Pm-3m", "property": "orbital make-up of the electronic states", "method": {"name": "r²SCAN+rVV10, with Löwdin's projections of the states", "program": "our DFT code", "known_error": "In our tests on 61 crystals, our DFT code and VASP agreed within 0.05 eV on a centre and 1 point on a share nine times in ten, but another choice of orbitals often changes a share by 10 to 60% of itself, and typically moves a centre by 0.1 eV, or by 0.3 for an early metal's d and 0.7 for a metal's p."}, "notes": ["Our DFT code projects the states on free atoms' orbitals, made orthogonal by Löwdin's method, and our own script averages over energy, so counts and shares are approximate.", "A shell's centre is the mean energy of the middle 80% of its filled states, over all its element's atoms, and its marks are the means around their 10% and 90% points. Its count includes its share of the bonds, so a formally empty shell has one too.", "Energies are from the Fermi level, and states are counted down to −12 eV, or −17 for La 5d, Bi 6s and Bi 6p. A shell may have gaps between its marks, so its centre is a mean and needn't be a level. Weight in a distant band can pull a mark far out, and the centre too.", "Densities of states are of both spins, and are converged to about 5%, except beside narrow peaks and in dips. Those at the Fermi level are averaged over about 0.1 eV, so beside a steep edge they take in its tail.", "The rest of the states lies in shells that aren't named, such as most elements' outer s, or in no orbital, as between the atoms. Most metals' empty p shells aren't projected on, so their neighbours' counts and shares take in part of that weight.", "The d shell of La is wide enough to take in part of the neighbours' states, so its weight in the filled states and at the Fermi level can be too high.", "The f shell of La is empty in the free atom, so its count is mixed in from other states, and its weight in the filled states and at the Fermi level depends much on the projection.", "These states are calculated without spin–orbit coupling, which would split Bi 6p."], "values": {"filled_shells": {"La 5d": {"electrons_per_atom": 2.3, "centre_eV": -1.28, "lower_mark_eV": -4.1, "upper_mark_eV": -0.2}, "La 4f": {"electrons_per_atom": 0.1, "centre_eV": -0.97, "lower_mark_eV": -2.8, "upper_mark_eV": -0.1}, "Bi 6s": {"electrons_per_atom": 1.6, "centre_eV": -11.03, "lower_mark_eV": -11.2, "upper_mark_eV": -10.9}, "Bi 6p": {"electrons_per_atom": 3.5, "centre_eV": -2.74, "lower_mark_eV": -3.5, "upper_mark_eV": -1.9}}, "states_at_the_fermi_level_per_eV_per_atom": 1.22, "mean_states_per_eV_per_atom_in_ranges_from_the_fermi_level": {"−1.5 to 0 eV": 0.91, "−0.3 to 0 eV": 1.35, "0 to 0.3 eV": 0.92, "0 to 1.5 eV": 1.31}, "shares_at_the_fermi_level_percent": {"La 5d": 80, "La 4f": 9, "Bi 6p": 4, "the rest": 8}, "states_at_the_fermi_level_per_eV_per_atom_of_its_element": {"La 5d": 1.29, "La 4f": 0.14, "Bi 6s": 0.012, "Bi 6p": 0.17}}, "structure": {"cell": {"a": 5.032}, "sites": [["La", "3c", 0, 0.5, 0.5], ["Bi", "1a", 0, 0, 0]], "relaxed_in": "r²SCAN+rVV10", "starting_structure": "a calculated one from the Alexandria database"}, "ground_state": {"method": "r²SCAN+rVV10", "program": "our DFT code", "energy_above_hull_meV_per_atom": 66, "magnetic_order": "none"}, "notes_on_the_results": {"notes": ["Within 1.5 eV of the Fermi level the density of states, per eV and atom and averaged over about 0.1 eV, is highest (1.81) at +0.65 eV. Within 1.5 eV of the Fermi level it is lowest (0.25) at the lower end of that range."]}, "run_times": {"this_property": ["Our DFT code, r²SCAN+rVV10 single point with density of states (4 atoms, 7×7×7 k-mesh, 13×13×13 k-mesh for the density of states): 12 s on 4 vCPUs (AMD EPYC)."]}}